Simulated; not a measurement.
{"material": "amorphous BTaO₄ on monolayer WS₂", "family": "amorphous insulators on monolayer channels", "design": {"channel": "WS2", "host": "Ta", "guest": "B", "share": 0.5, "nitrogen": 0}, "what": "one periodic stack of amorphous BTaO₄ and monolayer WS₂, with two interfaces", "formula": "Ta20W12B20H8O84S24", "method": "A stack is periodic, with one perfect trigonal prismatic sheet of 12 formula units between the two faces of a film of the insulator. The film was melted and quenched alone by the learned potential PET-MAD, with every mass set to 25 u, and four hydrogens on each face, which extra anions balance (two H₂O in an oxide). Restraints kept it within 21 Å, the anions apart, and each hydrogen on an anion near its face. That potential, with D3's dispersion, laid the sheet on the film and set the stack's height. Then r²SCAN+rVV10 relaxed its atoms for up to about eight steps at Γ, and r²SCAN at one other k-point lined up the sheet and the film's middle by the potentials at their atoms. The insulator's edges are medians over 6 cells of the glass alone, which PET-MAD quenched and r²SCAN relaxed. They are from PBE0 with 1/ε∞ of exact exchange, in one snapshot of PET-MAD's zero-point and 300 K vibrations. The sheet is cut from the 2H crystal, as r²SCAN+rVV10 relaxes that. Its edges are the free sheet's in HSE06, each moved as spin–orbit coupling moves r²SCAN's. The code is our DFT code, but for the crystal, the spin–orbit shifts and the glass's ε∞, which are VASP's.", "check_against_measurements": {"summary": "This method failed its check, against 20 barriers for holes by photoemission on MoS₂ and WS₂ of one or more layers. A change of insulator was 1.31 eV off (root mean square), where 0.5 was allowed and predicting no change gives 1.28. The values were 1.0 eV off, and the worst, one each of TiO₂ and ZnO, 2.5 eV. Three changes of channel on silica were 0.95 eV off, against 0.57. Six conduction edges by internal photoemission were from 0.4 eV too low to 1.4 eV too high. These figures are from before hydrogen was tethered to the anions in the melt. The channel's gap, which the barrier for electrons subtracts, is unchecked, as are the density, the permittivity and the bonds.", "properties": {}}, "caveats": ["The barriers rest on the dipoles of the film's faces, which the potential and the assumed amount of hydrogen set, and the standard errors leave that out. The potential feels no long-range field, and nothing keeps a film unpolarised. So a stack's barriers are for the film's middle, between faces whose own can differ by 2 eV. An insulator that is grown on a sheet may meet it quite differently, and its screening of the sheet's gap isn't included.", "A stack has a gap if r²SCAN gives it over 0.3 eV at its one k-point. The others are averaged in, and the mean is unsound if they are the majority.", "By our own rule, a cell is partly crystallised if its cations' strongest Bragg peak is over half a perfect crystal's. Glassy ones have 0.15 to 0.4 of it, and some lie between.", "The hybrid's gaps of these glasses can miss those of real films by about 2 eV either way. Silica's is 9.9 eV against a measured 8.9 (Afanas'ev and Stesmans, 2000).", "The quick quench leaves defects in some films, such as molecules of water, or silicon with under four anions."], "this_stack": {"electron_barrier_ev": 0.911, "hole_barrier_ev": 3.519, "r2scan_gap_at_one_k_point_ev": 2.002}, "mean_of_all_stacks": {"electron_barrier_ev": 1.041, "hole_barrier_ev": 3.39, "percent_with_a_gap": 100.0}, "partly_crystallised": false, "strongest_bragg_peak_of_the_cations": 0.177, "closest_pair_across_without_hydrogen": {"atoms": "S–O", "angstrom": 3.1}, "hydrogens_on_no_anion": 0, "oxygens_with_two_or_more_hydrogens": 0, "quench_ps": 14.4, "structure_from_learned_potential": {"lattice_angstrom": [[10.97, 0.0, 0.0], [-5.485, 9.5, 0.0], [0.0, 0.0, 27.344]], "sites_fractional": [["W", 0.1628, 0.6619, 0.057], ["S", 0.8291, 0.3299, 0.0006], ["S", 0.8296, 0.3291, 0.1145], ["W", 0.329, 0.9947, 0.0571], ["S", 0.996, 0.6619, 0.0001], ["S", 0.9972, 0.6629, 0.1144], ["W", 0.1632, 0.162, 0.0573], ["S", 0.8294, 0.829, 0.0002], ["S", 0.8293, 0.829, 0.1143], ["W", 0.3289, 0.4949, 0.0568], ["S", 0.9961, 0.1616, 0.001], ["S", 0.9964, 0.1627, 0.1143], ["W", 0.4957, 0.8297, 0.0566], ["S", 0.162, 0.4945, 0.9998], ["S", 0.163, 0.4952, 0.1137], ["W", 0.4958, 0.3294, 0.0573], ["S", 0.1628, 0.9954, 1.0], ["S", 0.1634, 0.9958, 0.1144], ["W", 0.6631, 0.6624, 0.057], ["S", 0.3295, 0.3285, 0.0], ["S", 0.3289, 0.3289, 0.1141], ["W", 0.829, 0.9951, 0.0574], ["S", 0.4961, 0.662, 0.9996], ["S", 0.496, 0.6634, 0.113], ["W", 0.663, 0.1626, 0.0573], ["S", 0.3286, 0.8287, 0.9996], ["S", 0.3292, 0.8285, 0.1141], ["W", 0.8293, 0.4962, 0.0576], ["S", 0.4959, 0.1623, 0.0003], ["S", 0.4956, 0.1624, 0.114], ["W", 0.996, 0.8287, 0.0572], ["S", 0.6627, 0.4955, 0.0002], ["S", 0.6616, 0.4961, 0.1145], ["W", 0.9959, 0.3291, 0.0572], ["S", 0.6639, 0.997, 0.0], ["S", 0.6622, 0.9957, 0.1141], ["O", 0.228, 0.0511, 0.6796], ["O", 0.9913, 0.8058, 0.6915], ["O", 0.791, 0.4093, 0.8108], ["O", 0.9019, 0.8559, 0.3801], ["O", 0.1702, 0.2416, 0.3852], ["O", 0.5671, 0.86, 0.482], ["O", 0.302, 0.9608, 0.4933], ["B", 0.1457, 0.5801, 0.8474], ["B", 0.1263, 0.591, 0.6874], ["O", 0.4252, 0.4074, 0.5271], ["O", 0.5068, 0.1293, 0.6517], ["O", 0.1872, 0.6567, 0.3434], ["O", 0.6221, 0.3714, 0.5113], ["O", 0.8999, 0.5962, 0.4185], ["Ta", 0.7975, 0.1492, 0.3491], ["O", 0.113, 0.3126, 0.8276], ["B", 0.5268, 0.38, 0.5393], ["B", 0.9866, 0.1091, 0.7114], ["O", 0.4208, 0.5324, 0.6644], ["O", 0.8575, 0.0698, 0.8191], ["O", 0.0487, 0.2388, 0.568], ["Ta", 0.2307, 0.3572, 0.5376], ["O", 0.1576, 0.4363, 0.3241], ["O", 0.1676, 0.8447, 0.3747], ["Ta", 0.007, 0.6146, 0.5837], ["O", 0.0415, 0.8781, 0.4716], ["O", 0.8175, 0.3205, 0.319], ["O", 0.5543, 0.3632, 0.5903], ["O", 0.574, 0.1025, 0.4969], ["B", 0.589, 0.7901, 0.4453], ["Ta", 0.93, 0.063, 0.5976], ["B", 0.9157, 0.523, 0.8226], ["O", 0.9305, 0.9689, 0.8926], ["Ta", 0.3676, 0.1901, 0.6388], ["B", 0.2716, 0.4661, 0.2241], ["B", 0.2378, 0.7972, 0.3433], ["O", 0.1899, 0.5658, 0.8024], ["O", 0.9586, 0.1719, 0.3144], ["O", 0.4103, 0.0215, 0.224], ["Ta", 0.4279, 0.8957, 0.5098], ["O", 0.916, 0.2498, 0.9068], ["Ta", 0.1806, 0.4096, 0.766], ["B", 0.1613, 0.5724, 0.4955], ["O", 0.6804, 0.0585, 0.6668], ["O", 0.0984, 0.7996, 0.5683], ["O", 0.1694, 0.1995, 0.9016], ["Ta", 0.1793, 0.8878, 0.7191], ["Ta", 0.8113, 0.7913, 0.6881], ["O", 0.369, 0.4669, 0.7606], ["O", 0.2921, 0.503, 0.5889], ["O", 0.4056, 0.5079, 0.2091], ["O", 0.0114, 0.8184, 0.861], ["O", 0.7626, 0.0528, 0.5734], ["O", 0.1962, 0.1713, 0.5087], ["O", 0.1298, 0.4839, 0.7102], ["O", 0.7958, 0.8716, 0.6327], ["B", 0.7176, 0.3398, 0.297], ["Ta", 0.0082, 0.7916, 0.4123], ["O", 0.2363, 0.6612, 0.8828], ["O", 0.6841, 0.1717, 0.4023], ["O", 0.2965, 0.313, 0.6204], ["O", 0.0736, 0.2216, 0.739], ["O", 0.539, 0.3142, 0.4175], ["O", 0.5403, 0.5528, 0.3749], ["O", 0.6827, 0.4363, 0.3176], ["Ta", 0.1673, 0.995, 0.5273], ["O", 0.3873, 0.6225, 0.3383], ["B", 0.2444, 0.5716, 0.335], ["O", 0.467, 0.9305, 0.5778], ["Ta", 0.6305, 0.0885, 0.6039], ["O", 0.8132, 0.8115, 0.8264], ["B", 0.9462, 0.5178, 0.446], ["O", 0.1865, 0.3283, 0.2376], ["B", 0.4705, 0.6265, 0.3758], ["O", 0.7004, 0.5972, 0.6758], ["O", 0.9658, 0.648, 0.7974], ["O", 0.4529, 0.1752, 0.3338], ["O", 0.9988, 0.9674, 0.5637], ["B", 0.3391, 0.4571, 0.6264], ["O", 0.3034, 0.086, 0.5806], ["O", 0.6612, 0.7426, 0.7384], ["Ta", 0.5155, 0.3726, 0.3534], ["O", 0.2277, 0.5632, 0.2252], ["O", 0.634, 0.2534, 0.2609], ["O", 0.628, 0.9906, 0.7601], ["B", 0.915, 0.8652, 0.8619], ["O", 0.7624, 0.9653, 0.3732], ["Ta", 0.7236, 0.8976, 0.7896], ["O", 0.6364, 0.0417, 0.308], ["Ta", 0.1622, 0.2633, 0.3038], ["O", 0.6539, 0.2655, 0.747], ["O", 0.3821, 0.9867, 0.7351], ["O", 0.287, 0.7078, 0.5055], ["O", 0.5662, 0.8059, 0.8333], ["B", 0.6921, 0.3863, 0.7752], ["B", 0.0623, 0.2438, 0.3997], ["B", 0.6956, 0.391, 0.5829], ["O", 0.7211, 0.806, 0.4376], ["O", 0.1422, 0.0814, 0.2938], ["O", 0.1966, 0.4581, 0.4916], ["Ta", 0.6509, 0.2597, 0.4549], ["O", 0.4626, 0.3252, 0.6931], ["O", 0.4793, 0.7083, 0.4154], ["O", 0.0868, 0.5845, 0.4541], ["O", 0.0557, 0.5702, 0.6443], ["Ta", 0.4862, 0.0687, 0.2886], ["O", 0.1195, 0.8885, 0.7834], ["O", 0.807, 0.5275, 0.5826], ["O", 0.1909, 0.726, 0.7063], ["O", 0.0006, 0.5118, 0.8573], ["Ta", 0.5303, 0.5057, 0.7159], ["B", 0.0307, 0.7824, 0.8149], ["B", 0.7927, 0.8779, 0.3966], ["O", 0.3619, 0.3476, 0.3153], ["O", 0.6348, 0.467, 0.7675], ["O", 0.8468, 0.3925, 0.4641], ["O", 0.0639, 0.5331, 0.5389], ["Ta", 0.9973, 0.1646, 0.8701], ["O", 0.3408, 0.8901, 0.3145], ["O", 0.9472, 0.2384, 0.4092], ["O", 0.8869, 0.9772, 0.7302], ["Ta", 0.5722, 0.088, 0.719], ["O", 0.7225, 0.2826, 0.5897], ["O", 0.9992, 0.1239, 0.6616], ["H", 0.4564, 0.6066, 0.2013], ["H", 0.4492, 0.0923, 0.1988], ["H", 0.0563, 0.9947, 0.2993], ["H", 0.1366, 0.5253, 0.2403], ["H", 0.5744, 0.7448, 0.8568], ["H", 0.3321, 0.7066, 0.871], ["H", 0.167, 0.123, 0.9198], ["H", 0.9255, 0.3386, 0.8958]]}, "structure_after_r2scan": {"lattice_angstrom": [[10.97, 0.0, 0.0], [-5.485, 9.5, 0.0], [0.0, 0.0, 27.344]], "sites_fractional": [["W", 0.1702, 0.6648, 0.0596], ["S", 0.8362, 0.3322, 0.003], ["S", 0.837, 0.3317, 0.1176], ["W", 0.3363, 0.9977, 0.0599], ["S", 0.0029, 0.6646, 0.0025], ["S", 0.0042, 0.6653, 0.1174], ["W", 0.1703, 0.1649, 0.06], ["S", 0.8365, 0.8314, 0.0026], ["S", 0.8369, 0.8314, 0.1174], ["W", 0.3365, 0.4979, 0.0598], ["S", 0.0031, 0.1641, 0.003], ["S", 0.0034, 0.1649, 0.1175], ["W", 0.5032, 0.8321, 0.0596], ["S", 0.1696, 0.4975, 0.0022], ["S", 0.17, 0.4981, 0.1169], ["W", 0.5034, 0.332, 0.0603], ["S", 0.1701, 0.9983, 0.0024], ["S", 0.1699, 0.9981, 0.1174], ["W", 0.6703, 0.6649, 0.06], ["S", 0.3376, 0.3318, 0.0028], ["S", 0.3363, 0.3316, 0.1175], ["W", 0.8364, 0.9978, 0.0601], ["S", 0.5035, 0.6649, 0.0024], ["S", 0.5035, 0.6657, 0.1168], ["W", 0.6703, 0.1649, 0.0602], ["S", 0.3365, 0.8317, 0.0022], ["S", 0.3364, 0.831, 0.1172], ["W", 0.8366, 0.4985, 0.0603], ["S", 0.5035, 0.1652, 0.0029], ["S", 0.5031, 0.1647, 0.1173], ["W", 0.0034, 0.8316, 0.0599], ["S", 0.6701, 0.4981, 0.0027], ["S", 0.67, 0.4987, 0.1177], ["W", 0.0031, 0.3314, 0.0599], ["S", 0.6706, 0.9989, 0.0025], ["S", 0.6696, 0.9977, 0.1174], ["O", 0.2458, 0.0624, 0.6736], ["O", 0.0107, 0.8154, 0.6861], ["O", 0.8186, 0.4218, 0.7976], ["O", 0.8762, 0.8405, 0.3834], ["O", 0.1374, 0.1986, 0.3915], ["O", 0.5578, 0.8704, 0.4805], ["O", 0.3095, 0.9697, 0.4896], ["B", 0.1628, 0.5974, 0.8397], ["B", 0.1318, 0.5912, 0.6819], ["O", 0.4273, 0.4098, 0.5208], ["O", 0.5238, 0.1445, 0.64], ["O", 0.1599, 0.6344, 0.3439], ["O", 0.6443, 0.3958, 0.5153], ["O", 0.8831, 0.5888, 0.422], ["Ta", 0.7681, 0.1171, 0.3561], ["O", 0.1238, 0.3277, 0.8225], ["B", 0.5293, 0.3931, 0.5385], ["B", 0.006, 0.1184, 0.7081], ["O", 0.437, 0.5429, 0.6589], ["O", 0.872, 0.086, 0.8152], ["O", 0.0526, 0.2457, 0.5669], ["Ta", 0.2307, 0.3589, 0.5362], ["O", 0.1261, 0.4063, 0.3366], ["O", 0.1411, 0.8257, 0.3722], ["Ta", 0.0077, 0.6212, 0.5818], ["O", 0.0422, 0.8756, 0.4715], ["O", 0.789, 0.2979, 0.3343], ["O", 0.5584, 0.3758, 0.5878], ["O", 0.5782, 0.1126, 0.5141], ["B", 0.5677, 0.7769, 0.4501], ["Ta", 0.928, 0.0674, 0.5959], ["B", 0.9353, 0.5395, 0.8131], ["O", 0.9583, 0.9906, 0.886], ["Ta", 0.3855, 0.206, 0.6339], ["B", 0.2368, 0.4564, 0.2338], ["B", 0.2129, 0.7757, 0.3429], ["O", 0.2066, 0.5791, 0.795], ["O", 0.9277, 0.1453, 0.3221], ["O", 0.3945, 0.0229, 0.2286], ["Ta", 0.4113, 0.8841, 0.5123], ["O", 0.9246, 0.2619, 0.9039], ["Ta", 0.1983, 0.4206, 0.7607], ["B", 0.1487, 0.5637, 0.4949], ["O", 0.7077, 0.0866, 0.6524], ["O", 0.1107, 0.8075, 0.5657], ["O", 0.1859, 0.2324, 0.9002], ["Ta", 0.2052, 0.8969, 0.7107], ["Ta", 0.8295, 0.7988, 0.685], ["O", 0.3885, 0.4816, 0.7564], ["O", 0.3032, 0.5162, 0.5843], ["O", 0.3709, 0.5062, 0.2179], ["O", 0.0417, 0.845, 0.8524], ["O", 0.7686, 0.0559, 0.5642], ["O", 0.1947, 0.1741, 0.5054], ["O", 0.1419, 0.4862, 0.7042], ["O", 0.8045, 0.8792, 0.6312], ["B", 0.6922, 0.321, 0.3115], ["Ta", 0.9915, 0.7833, 0.4133], ["O", 0.2529, 0.6824, 0.8745], ["O", 0.6505, 0.1323, 0.4127], ["O", 0.3053, 0.3238, 0.6139], ["O", 0.0998, 0.229, 0.7353], ["O", 0.5142, 0.2849, 0.4296], ["O", 0.4994, 0.5157, 0.388], ["O", 0.6533, 0.414, 0.3333], ["Ta", 0.1714, 0.0014, 0.5257], ["O", 0.3558, 0.5954, 0.3497], ["B", 0.2139, 0.5447, 0.3433], ["O", 0.4635, 0.9216, 0.5784], ["Ta", 0.6365, 0.1056, 0.5873], ["O", 0.835, 0.8293, 0.8214], ["B", 0.9344, 0.5096, 0.4453], ["O", 0.1599, 0.3167, 0.2472], ["B", 0.4352, 0.5947, 0.3877], ["O", 0.7153, 0.6059, 0.6708], ["O", 0.9809, 0.667, 0.7902], ["O", 0.425, 0.1482, 0.3432], ["O", 0.0071, 0.9784, 0.5632], ["B", 0.352, 0.469, 0.6213], ["O", 0.3117, 0.0969, 0.5754], ["O", 0.6794, 0.7496, 0.7349], ["Ta", 0.4805, 0.3402, 0.3651], ["O", 0.1837, 0.5456, 0.2373], ["O", 0.6147, 0.244, 0.2729], ["O", 0.6581, 0.0045, 0.7474], ["B", 0.9421, 0.8873, 0.8549], ["O", 0.7149, 0.9241, 0.3752], ["Ta", 0.7449, 0.9155, 0.7848], ["O", 0.6133, 0.0246, 0.312], ["Ta", 0.1365, 0.2414, 0.3109], ["O", 0.6777, 0.2785, 0.7341], ["O", 0.4087, 0.9884, 0.7194], ["O", 0.2735, 0.7, 0.5055], ["O", 0.586, 0.8282, 0.8277], ["B", 0.7144, 0.3948, 0.7639], ["B", 0.0268, 0.1926, 0.4075], ["B", 0.7032, 0.407, 0.5676], ["O", 0.6969, 0.7845, 0.4427], ["O", 0.1082, 0.0586, 0.2958], ["O", 0.1887, 0.4545, 0.4902], ["Ta", 0.6425, 0.2441, 0.4604], ["O", 0.4702, 0.3341, 0.6887], ["O", 0.4501, 0.681, 0.4266], ["O", 0.0753, 0.5758, 0.4527], ["O", 0.0463, 0.5647, 0.6423], ["Ta", 0.4635, 0.0536, 0.2934], ["O", 0.1556, 0.902, 0.7759], ["O", 0.814, 0.5481, 0.5763], ["O", 0.205, 0.7282, 0.6981], ["O", 0.0181, 0.5308, 0.8491], ["Ta", 0.5469, 0.5187, 0.7114], ["B", 0.058, 0.8018, 0.8073], ["B", 0.7617, 0.8517, 0.4002], ["O", 0.3331, 0.3212, 0.3238], ["O", 0.6509, 0.472, 0.7598], ["O", 0.8378, 0.3778, 0.4601], ["O", 0.0531, 0.5276, 0.5375], ["Ta", 0.0134, 0.1849, 0.8672], ["O", 0.32, 0.868, 0.3152], ["O", 0.9092, 0.1796, 0.4188], ["O", 0.9097, 0.9854, 0.7274], ["Ta", 0.6023, 0.1009, 0.7055], ["O", 0.738, 0.3032, 0.5792], ["O", 0.007, 0.1356, 0.6587], ["H", 0.4174, 0.6056, 0.211], ["H", 0.433, 0.0939, 0.2033], ["H", 0.022, 0.9702, 0.2979], ["H", 0.0917, 0.5025, 0.2522], ["H", 0.5936, 0.7769, 0.855], ["H", 0.3494, 0.7266, 0.8635], ["H", 0.1976, 0.1616, 0.9169], ["H", 0.9351, 0.3525, 0.8951]]}, "definitions": "The barrier for holes is the channel's valence edge less the insulator's, and that for electrons is the insulator's conduction edge less the channel's. By our own rule, the glass's valence edge passes over one filled level for every 20 anions, which in oxides usually puts it 0.2 to 0.7 eV under the highest, and with nitrogen can put it further. Its conduction edge passes over up to as many empty levels that are spread over fewer than ten atoms.", "run_times": ["r²SCAN and HSE06 on the channel in our DFT code, 2 runs (3 to 12 atoms): 22 to 28 s each on 16 vCPUs (AMD EPYC, Intel Xeon).", "melt, quench and vibrations of the glass with PET-MAD, 6 runs (108 atoms): 2,777 to 2,928 s each on 4 vCPUs (AMD EPYC).", "r²SCAN relaxation of the glass in our DFT code, 6 runs (108 atoms): 196 to 463 s each on 16 vCPUs (AMD EPYC).", "levels of the glass in our DFT code, once with HSE06 and twice with dielectric-dependent PBE0, 6 runs (108 atoms): 207 to 938 s each on 16 vCPUs (AMD EPYC).", "melt and quench of the film with PET-MAD, 16 runs (132 atoms): 1,993 to 2,353 s each on 4 vCPUs (AMD EPYC).", "relaxation of the sheet on the film with PET-MAD and D3, 16 runs (168 atoms): 502 to 789 s each on 4 vCPUs (AMD EPYC).", "r²SCAN+rVV10 relaxation of the stack in our DFT code, 16 runs (168 atoms): 70 to 147 s each on 16 vCPUs (AMD EPYC, Intel Xeon)."]}